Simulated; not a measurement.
{"title": "On CoCl₂(10-14) with one added CoCl₂ unit, one Co atom takes 1 acac in exchange for the surface's halide", "sort": "ligand exchange", "process": "A model of a step in thermal atomic layer etching. Materials and reagents are varied systematically, so this pair needn't be a known or workable etch.", "surface": "CoCl₂(10-14) with one added CoCl₂ unit. The reacting atom is the added Co. As prepared it has 4 Cl as neighbours, of which 1 Cl is terminal. But the starting surface here is a rebuilt form that a search found, 0.15 eV below the prepared one in r²SCAN+rVV10, in which the Co atom has moved 2.9 Å and has 4 Cl as neighbours.", "notation": "Each energy is that of its equation's right side less the left, so it's negative where energy is released. What isn't in square brackets is a gas. acac is acetylacetonate.", "series": [{"series": "On chlorides, heavier halides and chlorinated surfaces, a metal atom takes 1 acac in exchange for the surface's halide", "what_changes": "the surface", "here": "CoCl₂(10-14) with one added CoCl₂ unit"}, {"series": "On CoCl₂(10-14) with one added CoCl₂ unit, one Co atom takes 1 of an anionic ligand in exchange for the surface's halide", "what_changes": "the ligand", "here": "acac"}, {"series": "On CoCl₂(10-14) with one added CoCl₂ unit, one Co atom takes one acac after another", "what_changes": "their number", "here": 1}], "method": {"slab": "The slab was cut from the crystal, at r²SCAN+rVV10's lattice, as a stoichiometric and nonpolar one whose ending the learned potential PET-MAD chose. Both its sides were relaxed in r²SCAN+rVV10 before its lowest atoms were held. One formula unit was then put on top, in the lowest place that the potential found, as a model of a rough surface. Its ions start in high spin, all parallel. The searches for lower electronic states keep that order, and no Hubbard U is used. For this record DFT relaxed all but the 18 held atoms of the slab's 75 (Co₂₅Cl₅₀), in a periodic cell of 12.70 by 12.70 Å at 67° (1.49 nm²) that is 30 Å high.", "dft": "Plane-wave PAW DFT in our DFT code, with a cutoff of 570 eV (around which the plane waves fade out), the Γ point alone, Gaussian smearing of 0.02 eV and a dipole correction. Each gas is one molecule in a box, at the same cutoff. Structures were converged on r²SCAN+rVV10's own forces, to 0.03 eV/Å unless a doubt says otherwise, by our optimiser, in which a learned potential only chooses the next point. Each energy is then a single point with a search for lower electronic states, magnetic ones included. The values in HSE06-D3(BJ), rev-vdW-DF2, RPBE and ωB97M-V are such single points on r²SCAN+rVV10's structures, and not those methods' own minima or saddles. RPBE has no dispersion term, so can put a state that dispersion binds, as it does a large adsorbed molecule, far too high.", "search": "Each changed surface was searched with the potential PET-MAD-S 1.6, learned from r²SCAN without spin, with D3(BJ) added, in 144 to 480 relaxations from random starts, short hot dynamics, ligands placed anew and hops of anions. That potential was shown Mg in place of Co, and Zn for the reacting atom. The lowest forms were then annealed and ranked again by a second learned potential, for further starts. Only forms in which every ligand is whole and bonded to the reacting atom, and no other metal atom has moved by over 1.6 Å, were counted. Those counts include a deeper search, from new starts and with more moves of anions, for the surface without its Co atom and 2 Cl. The vacancy was also searched without the limit on moves, which gained 0.1 eV at most. More starts were then made from these states' forms and their relatives' (with other ligands, or more or fewer, on this slab or a like one), and most were first relaxed and ranked with a second learned potential. Such a start led DFT to the given form of [the starting surface]. This record's counts and times leave out that ranking, and the starts that weren't kept. Molecules' shapes and spins were searched with the learned potential OrbMol-v2. DFT relaxed the lowest one or few of each, and its own lowest is given. A lower form may exist.", "crystal": "The bulk crystal is CoCl₂ in the space group R-3m, relaxed in r²SCAN+rVV10, with a 7×7×7 mesh of k-points. It starts as a ferromagnet, and its largest moment in μB ends at 2.7 in HSE06-D3(BJ), 2.5 in RPBE, 2.5 in rev-vdW-DF2, 2.6 in r²SCAN+rVV10 and 2.7 in ωB97M-V."}, "known_errors": ["This sort missed our check against the temperatures at which chlorosilanes and TiCl₄ begin to etch fluoride powders, which tests only an order. Over 17 cases, the energy of an atom's whole removal from one flat face in r²SCAN+rVV10 put 28 of 38 like pairs (74%) in the measured order, where the mark was 75% and chance gives 50%. Those cases rest on seven slabs, and no other ligand or sort of surface was tested.", "A search with twice the effort and another seed led DFT to a form of one of the changed surfaces over 0.1 eV lower in 11 of 46 repeated cases (by up to 1.33 eV). Those repeats were made without any deeper search. On halides, slabs with 1.5 to 2.1 times the atoms changed 12 cases' energies by 0.076 eV on average (2.1% of their mean size), and by at most 0.22. VASP, on the same structures and where it found the same total moments, changed 26 cases' energies by 0.035 eV on average (1.3% of their mean size), and by at most 0.18. A finer k-mesh changed 24 cases' energies by 0.007 eV on average (0.2% of their mean size), and by at most 0.08.", "With two or more ligands on the atom, one search alone can miss a far lower form. ", "Molecules and crystals passed our check of the changes between like cases, against measured or tabulated enthalpies, which include the vibrations that these energies lack. r²SCAN+rVV10's mean errors, with their shares of the enthalpies' mean size, were 0.17 eV (5%) for 19 sublimations of halides, 0.10 eV (9%) for 13 gaseous dimers and adducts, 0.31 eV (33%) for 9 gas reactions that each exchange two to four F for Cl (half of it from InF₃ alone) and 0.33 eV (35%) for 4 reactions that form gaseous acetylacetonates. In the first two groups its values mostly lie above the enthalpies. On r²SCAN+rVV10's structures the four shares were 4, 8, 50 and 52% in HSE06-D3(BJ); 11, 10, 39 and 46% in rev-vdW-DF2; 43, 42, 41 and 53% in RPBE; 4, 5, 35 and 24% in ωB97M-V.", "Energies are electronic ones, extrapolated to no smearing, with no zero-point, thermal or entropy terms and no spin–orbit coupling. They hold for this slab and coverage, and the slab's size wasn't varied for this case.", "These are differences between minima. No barrier was calculated, nor any decomposition of the ligands, and each gas is the one written molecule, though some would condense or form larger ones."], "values": [{"quantity": "energy to take up the last ligand from its acid", "definition": "[the starting surface] + Hacac → [the surface with 1 acac on its Co atom and 1 Cl fewer] + HCl", "eV": {"r²SCAN+rVV10": -0.63, "HSE06-D3(BJ)": -0.66, "rev-vdW-DF2": -0.37, "RPBE": -0.03, "ωB97M-V": -0.85}, "agreement": "The 4 methods with dispersion agree on the sign, and span 0.48 eV, or 76% of r²SCAN+rVV10's value."}, {"quantity": "energy for the atom to leave with its ligands", "definition": "[the surface with 1 acac on its Co atom and 1 Cl fewer] → [the surface without its Co atom and 2 Cl] + CoCl(acac)", "eV": {"r²SCAN+rVV10": 1.8, "HSE06-D3(BJ)": 1.73, "rev-vdW-DF2": 1.5, "RPBE": 0.24, "ωB97M-V": 1.83}, "agreement": "The 4 methods with dispersion agree on the sign, and span 0.33 eV, or 18% of r²SCAN+rVV10's value. RPBE, without dispersion, has the same sign as r²SCAN+rVV10."}, {"quantity": "energy for the atom to leave as its plain halide", "definition": "[the starting surface] → [the surface without its Co atom and 2 Cl] + CoCl₂", "eV": {"r²SCAN+rVV10": 1.56, "HSE06-D3(BJ)": 1.38, "rev-vdW-DF2": 1.44, "RPBE": 0.37, "ωB97M-V": 1.33}, "agreement": "The 4 methods with dispersion agree on the sign, and span 0.23 eV, or 15% of r²SCAN+rVV10's value. RPBE, without dispersion, has the same sign as r²SCAN+rVV10."}, {"quantity": "energy of the whole removal from this site", "definition": "[the starting surface] + Hacac → [the surface without its Co atom and 2 Cl] + CoCl(acac) + HCl", "eV": {"r²SCAN+rVV10": 1.17, "HSE06-D3(BJ)": 1.07, "rev-vdW-DF2": 1.13, "RPBE": 0.22, "ωB97M-V": 0.98}, "agreement": "The 4 methods with dispersion agree on the sign, and span 0.19 eV, or 16% of r²SCAN+rVV10's value. RPBE, without dispersion, has the same sign as r²SCAN+rVV10."}, {"quantity": "energy of the whole removal from the bulk crystal", "definition": "[one Co atom's share of the bulk crystal] + Hacac → CoCl(acac) + HCl", "eV": {"r²SCAN+rVV10": 1.91, "HSE06-D3(BJ)": 2.04, "rev-vdW-DF2": 1.58, "RPBE": 0.62, "ωB97M-V": 2.03}, "agreement": "The 4 methods with dispersion agree on the sign, and span 0.46 eV, or 24% of r²SCAN+rVV10's value. RPBE, without dispersion, has the same sign as r²SCAN+rVV10."}], "notes": ["In rev-vdW-DF2 a slab has next to no gap where r²SCAN+rVV10 gives it one, so those values are less sure.", "HSE06-D3(BJ)'s values are less sure, since the program warned of the starting surface, the surface with 1 acac on its Co atom and 1 Cl fewer and the surface without its Co atom and 2 Cl (dispersion reference change)."], "states": {"about": "All of these are r²SCAN+rVV10's, unless a key names another method. An atom's number is its place in the cell, and a bonded neighbour is any atom within about 1.3 times the sum of the covalent radii. Atoms' moments are Hirshfeld's. A slab's gap and edges are those of the whole thin slab at its k-points, surface states and underside included, so they aren't the material's own. Where a molecule has no bound empty level, its LUMO is a state of its box. The dipole is the whole cell's, and is positive where its positive end is on top. Numbers differ from state to state. Positions are those of the reacting atom, its ligands and their bonded neighbours, or of the atoms around a vacancy, with the vacuum along +z.", "each": [{"state": "the starting surface", "formula": "Co₂₅Cl₅₀", "other_starts_relaxed_by_dft_lie_higher_by_eV": [0.15], "bonded_neighbours_Å": {"Co73": "Cl74 2.19, Cl75 2.19, Cl63 2.30, Cl45 2.39"}, "bonds_that_tie_it_to_the_surface_Å": {"Co73": [2.19, 2.19, 2.3, 2.39]}, "bader_charges_e": {"Co73": 1.1}, "moments_muB": {"cell": 75.0, "Co73": 2.51, "sizes on the other Co": "2.62 to 2.64"}, "gap_eV": {"r²SCAN+rVV10": 1.24, "HSE06-D3(BJ)": 3.71}, "band_edges_from_the_vacuum_eV": {"r²SCAN+rVV10": {"highest_filled": -6.59, "lowest_empty": -5.35}, "HSE06-D3(BJ)": {"highest_filled": -7.79, "lowest_empty": -4.08}}, "dipole_e_Å": -0.15, "positions_Å": "Cl45 9.24 -4.32 13.93; Cl63 7.39 -1.58 14.16; Co73 8.33 -3.00 15.70; Cl74 10.11 -1.91 16.36; Cl75 6.64 -4.23 16.36"}, {"state": "the surface with 1 acac on its Co atom and 1 Cl fewer", "formula": "Co₂₅C₅H₇O₂Cl₄₉", "other_starts_relaxed_by_dft_lie_higher_by_eV": [0.0, 0.29, 0.29], "bonded_neighbours_Å": {"Co73": "O81 1.89, O75 1.94, Cl74 2.22, Cl63 2.27"}, "bonds_that_tie_it_to_the_surface_Å": {"Co73": [2.22, 2.27]}, "ligands'_bonds_to_metal_atoms_Å": ["acac: O75–Co17 2.15, O75–Co73 1.94, O81–Co73 1.89"], "rise_from_its_starting_place_Å": 0.42, "bader_charges_e": {"Co73": 1.27, "O75": -1.24, "O81": -1.2, "sum over the ligands": -0.62}, "moments_muB": {"cell": 75.0, "Co73": 2.6, "sizes on the other Co": "2.62 to 2.64"}, "gap_eV": {"r²SCAN+rVV10": 1.31, "HSE06-D3(BJ)": 3.88}, "band_edges_from_the_vacuum_eV": {"r²SCAN+rVV10": {"highest_filled": -5.47, "lowest_empty": -4.16}, "HSE06-D3(BJ)": {"highest_filled": -6.67, "lowest_empty": -2.79}}, "dipole_e_Å": 0.8, "positions_Å": "Co17 6.69 -3.91 13.90; Cl63 7.27 -1.47 13.93; Co73 7.56 -2.00 16.13; Cl74 9.78 -1.90 16.32; O75 6.78 -3.77 16.04; C76 5.98 -4.19 16.99; C77 5.58 -5.63 16.94; C78 5.49 -3.38 18.01; C79 5.70 -2.00 18.19; C80 4.93 -1.28 19.25; O81 6.48 -1.28 17.50; H82 6.42 -6.25 16.61; H83 4.78 -5.75 16.21; H84 5.21 -5.97 17.90; H85 4.84 -3.87 18.72; H86 4.15 -0.68 18.77; H87 5.59 -0.59 19.78; H88 4.45 -1.96 19.95"}, {"state": "Hacac", "formula": "C₅H₈O₂", "bonded_neighbours_Å": {"H1": "O8 1.03"}, "bader_charges_e": {"H1": 0.65, "O8": -1.2}}, {"state": "HCl", "formula": "HCl", "bonded_neighbours_Å": {"H1": "Cl2 1.28"}, "bader_charges_e": {"H1": 0.29, "Cl2": -0.29}}, {"state": "the surface without its Co atom and 2 Cl", "formula": "Co₂₄Cl₄₈", "other_starts_relaxed_by_dft_lie_higher_by_eV": [1.27], "bonded_neighbours_Å": {"Cl62": "Co15 2.32, Co17 2.32", "Cl45": "Co7 2.42, Co17 2.49, Co15 2.49", "Co17": "Cl62 2.32, Cl63 2.32, Cl47 2.35, Cl49 2.49, Cl45 2.49", "Co15": "Cl62 2.32, Cl72 2.32, Cl44 2.35, Cl60 2.49, Cl45 2.49", "Cl72": "Co10 2.32, Co15 2.32", "Co10": "Cl61 2.32, Cl72 2.32, Cl58 2.35, Cl60 2.49, Cl59 2.49"}, "moments_muB": {"cell": 72.0, "sizes on the other Co": "2.62 to 2.64"}, "gap_eV": {"r²SCAN+rVV10": 1.56, "HSE06-D3(BJ)": 3.9}, "dipole_e_Å": 0.01, "positions_Å": "Co10 17.50 11.90 13.64; Co15 14.56 9.95 13.64; Co17 11.62 8.00 13.64; Cl45 14.06 7.51 13.74; Cl62 12.31 10.15 14.15; Cl72 15.25 12.10 14.15"}, {"state": "CoCl(acac)", "formula": "CoC₅H₇O₂Cl", "other_starts_relaxed_by_dft_lie_higher_by_eV": [0.0], "bonded_neighbours_Å": {"Co1": "O3 1.88, O9 1.88, Cl2 2.10"}, "bader_charges_e": {"Co1": 1.23, "Cl2": -0.61, "O3": -1.2, "O9": -1.2}, "moments_muB": {"molecule": 3.0, "Co1": 2.58, "Cl2": 0.18, "O3": 0.11, "O9": 0.11}, "homo_lumo_gap_eV": {"r²SCAN+rVV10": 2.11, "HSE06-D3(BJ)": 4.66}, "positions_Å": "Co1 7.12 7.84 10.95; Cl2 5.55 7.75 12.35; O3 7.14 7.72 9.08; C4 8.18 7.81 8.34; C5 7.93 7.69 6.87; C6 9.48 8.01 8.82; C7 9.82 8.13 10.17; C8 11.24 8.34 10.58; O9 8.98 8.08 11.13; H10 8.84 7.77 6.28; H11 7.23 8.47 6.56; H12 7.44 6.73 6.67; H13 10.28 8.07 8.09; H14 11.32 9.26 11.14; H15 11.92 8.37 9.72; H16 11.54 7.53 11.24"}, {"state": "CoCl₂", "formula": "CoCl₂", "bonded_neighbours_Å": {"Co1": "Cl2 2.06, Cl3 2.06"}, "bader_charges_e": {"Co1": 1.06, "Cl3": -0.53}, "moments_muB": {"molecule": 3.0, "Co1": 2.58, "Cl2": 0.21, "Cl3": 0.21}}]}, "run_times": ["r²SCAN+rVV10 relaxation in our DFT code, with the learned potential PET-MAD choosing the steps, 11 runs (72 to 88 atoms): 349 to 1,624 s each on 16 vCPUs (AMD EPYC, AMD EPYC 9755).", "r²SCAN+rVV10 single point in our DFT code, with a search for lower electronic states, 11 runs (72 to 88 atoms): 265 to 1,343 s each on 16 vCPUs (AMD EPYC, AMD EPYC 9755, Intel Xeon).", "search for low forms with the learned potential PET-MAD and D3(BJ), 5 runs (72 to 88 atoms): 674 to 1,332 s each on 16 vCPUs (AMD EPYC, Intel Xeon).", "search for low forms with the learned potential PET-MAD and D3(BJ) (75 atoms): 936 s on 32 vCPUs (AMD EPYC).", "rev-vdW-DF2 single point in our DFT code, with a search for lower electronic states, 4 runs (72 to 88 atoms): 110 to 640 s each on 16 vCPUs (AMD EPYC, AMD EPYC 9755).", "RPBE single point in our DFT code, with a search for lower electronic states, 4 runs (72 to 88 atoms): 76 to 450 s each on 16 vCPUs (AMD EPYC, AMD EPYC 9755).", "HSE06-D3(BJ) single point in our DFT code, with a search for lower electronic states, 3 runs (72 to 75 atoms): 45 to 46 s each on one H100.", "ωB97M-V single point in our DFT code, with a search for lower electronic states, 2 runs (72 to 75 atoms): 138 to 149 s each on one H100.", "anneals by molecular dynamics, and relaxations with a learned potential, and not DFT, 3 runs (72 to 88 atoms): 70 to 110 s each on one shared H100.", "HSE06-D3(BJ) single point in our DFT code, with a search for lower electronic states (88 atoms): 46 s on one H200.", "ωB97M-V single point in our DFT code, with a search for lower electronic states, 2 runs (72 to 88 atoms): 126 to 142 s each on one H200.", "search for a molecule's low forms with the learned potential OrbMol-v2, 4 runs (2 to 16 atoms): 9 to 142 s each on 8 vCPUs (AMD EPYC).", "r²SCAN+rVV10 relaxation of a molecule in our DFT code, with the learned potential OrbMol-v2 choosing the steps, 5 runs (2 to 16 atoms): 13 to 643 s each on 16 vCPUs (AMD EPYC).", "r²SCAN+rVV10 single point of a molecule in our DFT code, with a search for lower electronic states, 3 runs (2 to 15 atoms): 37 to 79 s each on 8 vCPUs (AMD EPYC).", "rev-vdW-DF2 single point of a molecule in our DFT code, with a search for lower electronic states, 3 runs (2 to 15 atoms): 21 to 40 s each on 8 vCPUs (AMD EPYC).", "RPBE single point of a molecule in our DFT code, with a search for lower electronic states, 3 runs (2 to 15 atoms): 9 to 25 s each on 8 vCPUs (AMD EPYC).", "HSE06-D3(BJ) single point of a molecule in our DFT code, with a search for lower electronic states, 3 runs (3 to 16 atoms): 13 to 17 s each on one H200.", "ωB97M-V single point of a molecule in our DFT code, with a search for lower electronic states, 3 runs (3 to 16 atoms): 21 to 38 s each on one H200.", "HSE06-D3(BJ) single point of a molecule in our DFT code, with a search for lower electronic states (2 atoms): 17 s on 8 vCPUs (AMD EPYC).", "ωB97M-V single point of a molecule in our DFT code, with a search for lower electronic states (2 atoms): 60 s on 8 vCPUs (AMD EPYC).", "r²SCAN+rVV10 single point of a molecule in our DFT code, with a search for lower electronic states, 2 runs (16 atoms): 170 to 192 s each on 16 vCPUs (AMD EPYC).", "rev-vdW-DF2 single point of a molecule in our DFT code, with a search for lower electronic states (16 atoms): 86 s on 16 vCPUs (AMD EPYC).", "RPBE single point of a molecule in our DFT code, with a search for lower electronic states (16 atoms): 44 s on 16 vCPUs (AMD EPYC).", "r²SCAN+rVV10 single point of the bulk crystal in our DFT code, with a search for lower electronic states (3 atoms): 8 s on 16 vCPUs (AMD EPYC).", "rev-vdW-DF2 single point of the bulk crystal in our DFT code, with a search for lower electronic states (3 atoms): 6 s on 16 vCPUs (AMD EPYC).", "RPBE single point of the bulk crystal in our DFT code, with a search for lower electronic states (3 atoms): 6 s on 16 vCPUs (AMD EPYC).", "HSE06-D3(BJ) single point of the bulk crystal in our DFT code, with a search for lower electronic states (3 atoms): 100 s on 16 vCPUs (AMD EPYC).", "ωB97M-V single point of the bulk crystal in our DFT code, with a search for lower electronic states (3 atoms): 30 s on one H200."]}